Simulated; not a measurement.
{"formula": "TiRh2Ir", "space_group": "P4/mmm", "property": "orbital make-up of the electronic states", "method": {"name": "r²SCAN, with Löwdin's projections of the states", "program": "our DFT code", "known_error": "In our tests on 61 crystals, our DFT code and VASP agreed within 0.05 eV on a centre and 1 point on a share nine times in ten, but another choice of orbitals often changes a share by 10 to 60% of itself, and typically moves a centre by 0.1 eV, or by 0.3 for an early metal's d and 0.7 for a metal's p."}, "notes": ["Our DFT code projects the states on free atoms' orbitals, made orthogonal by Löwdin's method, and our own script averages over energy, so counts and shares are approximate.", "A shell's centre is the mean energy of the middle 80% of its filled states, over all its element's atoms, and its marks are the means around their 10% and 90% points. Its count includes its share of the bonds, so a formally empty shell has one too.", "Energies are from the Fermi level, and states are counted down to −12 eV, or −17 for Ti 3d. A shell may have gaps between its marks, so its centre is a mean and needn't be a level. Weight in a distant band can pull a mark far out, and the centre too.", "Densities of states are of both spins, and are converged to about 5%, except beside narrow peaks and in dips. Those at the Fermi level are averaged over about 0.1 eV, so beside a steep edge they take in its tail.", "The rest of the states lies in shells that aren't named, such as most elements' outer s, or in no orbital, as between the atoms. Most metals' empty p shells aren't projected on, so their neighbours' counts and shares take in part of that weight.", "These states are calculated without spin–orbit coupling, which would split Ir 5d."], "structure": {"cell": {"a": 3.823, "c": 3.845}, "sites": [["Ti", "1a", 0, 0, 0], ["Rh", "2e", 0, 0.5, 0.5], ["Ir", "1c", 0.5, 0.5, 0]], "relaxed_in": "r²SCAN", "starting_structure": "a calculated one from the Open Quantum Materials Database"}, "values": {"filled_shells": {"Ti 3d": {"electrons_per_atom": 2.8, "centre_eV": -2.44, "lower_mark_eV": -5.1, "upper_mark_eV": -0.3}, "Rh 4d": {"electrons_per_atom": 8.2, "centre_eV": -2.92, "lower_mark_eV": -5.2, "upper_mark_eV": -0.8}, "Ir 5d": {"electrons_per_atom": 7.9, "centre_eV": -3.11, "lower_mark_eV": -5.2, "upper_mark_eV": -0.8}}, "states_at_the_fermi_level_per_eV_per_atom": 0.71, "mean_states_per_eV_per_atom_in_ranges_from_the_fermi_level": {"−1.5 to 0 eV": 1.19, "−0.3 to 0 eV": 1.1, "0 to 0.3 eV": 0.59, "0 to 1.5 eV": 0.49}, "shares_at_the_fermi_level_percent": {"Rh 4d": 40, "Ir 5d": 23, "Ti 3d": 20, "the rest": 17}, "states_at_the_fermi_level_per_eV_per_atom_of_its_element": {"Ti 3d": 0.57, "Rh 4d": 0.56, "Ir 5d": 0.66}}, "ground_state": {"method": "r²SCAN", "program": "our DFT code", "energy_above_hull_meV_per_atom": 0, "magnetic_order": "none"}, "notes_on_the_results": {"notes": ["Within 1.5 eV of the Fermi level the density of states, per eV and atom and averaged over about 0.1 eV, is highest (1.73) at −1.10 eV. Within 1.5 eV of the Fermi level it is lowest (0.27) at +1.40 eV."]}, "run_times": {"this_property": ["Our DFT code, r²SCAN single point with density of states (4 atoms, 9×9×9 k-mesh, 17×17×17 k-mesh for the density of states): 22 s on 4 vCPUs (AMD EPYC)."]}}